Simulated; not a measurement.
{"material": "amorphous Zr₇₂Si₂₈ oxide", "family": "amorphous high-κ oxides", "design": {"base": "Zr", "second": "Si", "second_percent": 28, "third": null, "third_percent": 0, "fourth": null, "fourth_percent": 0, "nitrogen": 0}, "nominal_atomic_percent": {"O": 66.67, "Si": 9.33, "Zr": 24.0}, "method": "One cell of this glass, which learned potentials quenched from the melt and DFT then relaxed. One cell's values scatter about the glass's. Springs kept the hot anions from pairing. So fast a quench leaves more disorder than a real glass has, and the composition may really crystallise or unmix. VASP then calculated the cells in r²SCAN+rVV10 at one k-point, without spin. A cell counts as relaxed if no force is over 0.15 eV/Å. A learned potential proposes how the ions follow a strain or a field, and directions in which it slides are pinned. That can leave one cell's modulus a fifth too high. The moduli are Voigt's averages, an upper bound. Neighbours are counted within 1.32 times the cation's usual distance to its three nearest anions, and their means are over the cations. The mean bond length averages each kind of bond's median. The formation energy is from the elements' crystals and molecules, whose runs had their own cutoff and k-meshes, with no correction. The electrons' responses are plain r²SCAN's. The spectrum is of independent electrons on a finer mesh, with the empty bands raised by HSE06's shift. Tauc's line is fitted where α is 30,000 to 200,000 per cm, and no gap is given where it ends well below the cells' lowest transitions. The index is at 633 nm, from ε∞ in a finite field, with that spectrum's dispersion.", "check_against_measurements": {"summary": "Against measurements on dense films and bulk glasses of oxides and oxynitrides, this method's mean error, and its root-mean-square error in a change, were: density 1% low and 5% (45 cases); Young's modulus 18% low and 21% (29 cases); index 1% high and 3% (34 cases); dielectric constant κ 3% low and 37% (76 cases); Tauc gap 13% low and 23% (31 cases, and 1 with no value). Over amorphous materials of all sorts, they were 1% high and 2% for 50 bond lengths, and 1% high and 13% for 53 coordination numbers. No formation energy or thermal conductivity was compared.", "properties": {"density": {"bar": "met", "least_change_taken_as_resolved": "12%"}, "Young's modulus": {"bar": "missed, with an error in a change of 21% (23% among films), against a bar of 11% and 64% for predicting no change", "least_change_taken_as_resolved": "26%"}, "refractive index": {"bar": "missed, with an error in a change of 4.1% among films, against a bar of 3.5% and 19% for predicting no change", "least_change_taken_as_resolved": "7%"}, "dielectric constant κ": {"bar": "missed, with an error in a change of 37% (45% among films), against a bar of 15% and 90% for predicting no change", "least_change_taken_as_resolved": "57%"}, "Tauc gap": {"bar": "missed, with an error in a change of 23%, against a bar of 9% and 39% for predicting no change", "least_change_taken_as_resolved": "26%"}, "mean bond length": {"bar": "missed, with an error in a change of 2.7% among films, against a bar of 2% and 22% for predicting no change", "least_change_taken_as_resolved": "4%"}, "mean coordination number": {"bar": "missed, with an error in a change of 13% (15% among films), against a bar of 10% and 69% for predicting no change", "least_change_taken_as_resolved": "17%"}}}, "known_limit": "In the comparison with measurements, five of nine films with much La or Zr had a calculated κ of 1.6 to 1.8 times the measured one, though two of LaLuO₃ had a third too little. So a rise in κ that comes from adding either may not be real.", "atoms_in_the_cell": {"O": 66, "Si": 9, "Zr": 24}, "density_g_per_cm3": 4.692, "youngs_modulus_gpa": 133.909, "mean_coordination": 5.818, "mean_bond_length_angstrom": 2.043, "formation_energy_ev_per_atom": -3.452, "static_dielectric_constant": 17.802, "refractive_index": 2.026, "tauc_gap_ev": 5.143, "bulk_modulus_gpa": 95.331, "shear_modulus_gpa": 52.892, "electronic_dielectric_constant": 3.981, "hse06_gap_between_levels_at_gamma_ev": 4.68, "failures": [], "structure_from_the_learned_potential": {"cubic_cell_side_angstrom": 10.772, "positions_angstrom": {"O": [[0.355, 3.832, 6.179], [2.357, 1.252, 6.836], [0.724, 5.216, 3.892], [3.486, 4.886, 10.562], [8.242, 1.794, 1.523], [3.407, 1.76, 1.877], [10.162, 6.33, 5.766], [7.771, 9.202, 6.822], [7.573, 8.329, 2.317], [10.563, 0.956, 7.242], [9.691, 4.113, 2.578], [5.267, 8.342, 7.253], [2.879, 9.74, 5.936], [2.118, 7.299, 4.723], [8.451, 7.016, 7.569], [5.223, 3.363, 5.169], [4.7, 6.197, 4.571], [9.153, 5.703, 9.611], [6.752, 3.261, 3.156], [1.703, 9.939, 0.954], [7.585, 1.133, 6.53], [2.741, 6.914, 7.231], [0.851, 2.007, 1.509], [7.276, 4.283, 7.124], [1.611, 9.605, 3.486], [9.348, 3.45, 0.117], [4.113, 4.208, 2.727], [6.973, 9.924, 9.024], [2.882, 4.658, 5.115], [4.551, 6.839, 1.999], [1.603, 4.592, 1.807], [3.76, 2.269, 10.166], [9.995, 3.631, 8.37], [3.483, 1.088, 4.327], [2.277, 9.799, 8.733], [8.26, 9.728, 4.477], [0.311, 8.929, 5.815], [9.245, 8.444, 0.154], [10.175, 9.278, 8.192], [3.842, 7.293, 9.978], [9.959, 10.549, 1.887], [2.238, 4.361, 7.869], [6.112, 5.902, 8.986], [4.742, 10.035, 10.557], [0.896, 1.635, 4.184], [6.878, 5.724, 1.755], [6.257, 1.418, 10.138], [1.139, 7.658, 10.17], [0.392, 6.207, 8.004], [7.212, 10.173, 0.79], [10.311, 6.405, 1.498], [5.388, 3.329, 8.533], [6.708, 7.737, 10.558], [5.382, 8.737, 4.511], [8.927, 1.742, 4.13], [4.952, 0.472, 6.425], [0.866, 4.692, 10.183], [5.979, 3.796, 0.276], [4.866, 5.289, 6.879], [10.399, 8.033, 3.616], [6.387, 0.876, 3.975], [9.093, 0.75, 9.636], [8.796, 3.967, 5.305], [7.565, 6.799, 4.754], [1.935, 7.312, 2.051], [0.99, 2.111, 9.742]], "Si": [[5.283, 2.699, 10.008], [4.459, 4.771, 5.412], [10.081, 4.4, 9.822], [3.468, 0.538, 5.859], [6.214, 10.604, 10.308], [5.945, 4.689, 7.924], [0.981, 8.477, 4.405], [0.144, 5.204, 2.337], [7.726, 8.579, 0.74]], "Zr": [[3.937, 7.912, 5.891], [2.228, 3.109, 0.361], [2.965, 9.119, 10.4], [1.363, 5.69, 6.145], [1.866, 0.703, 2.729], [10.146, 7.502, 9.207], [2.319, 6.005, 9.227], [0.333, 8.366, 1.614], [6.283, 7.086, 3.261], [1.126, 2.689, 7.81], [7.326, 2.644, 5.195], [5.212, 5.95, 0.286], [8.77, 0.092, 7.868], [10.463, 3.156, 4.325], [9.196, 5.057, 7.053], [1.113, 10.184, 7.239], [6.773, 7.925, 8.396], [6.437, 10.206, 5.529], [7.764, 3.861, 1.566], [8.26, 0.235, 2.901], [9.957, 1.408, 0.465], [4.763, 2.445, 3.221], [2.887, 5.828, 3.023], [8.954, 7.972, 5.466]]}}, "structure_relaxed_by_dft": {"cubic_cell_side_angstrom": 10.738, "positions_angstrom": {"O": [[0.367, 3.785, 6.144], [2.357, 1.263, 6.838], [0.712, 5.19, 3.871], [3.469, 4.883, 10.544], [8.23, 1.771, 1.521], [3.383, 1.757, 1.84], [10.152, 6.307, 5.724], [7.761, 9.176, 6.831], [7.598, 8.29, 2.33], [10.539, 0.958, 7.267], [9.637, 4.125, 2.542], [5.28, 8.358, 7.178], [2.875, 9.721, 5.919], [2.111, 7.264, 4.695], [8.448, 6.989, 7.545], [5.203, 3.336, 5.132], [4.7, 6.165, 4.548], [9.106, 5.686, 9.604], [6.733, 3.241, 3.137], [1.647, 9.978, 0.945], [7.574, 1.127, 6.508], [2.739, 6.895, 7.198], [0.807, 2.087, 1.629], [7.246, 4.274, 7.016], [1.619, 9.569, 3.476], [9.302, 3.408, 0.095], [4.091, 4.194, 2.683], [6.908, 9.887, 9.009], [2.868, 4.631, 5.06], [4.552, 6.836, 1.986], [1.583, 4.653, 1.764], [3.7, 2.299, 10.072], [9.942, 3.615, 8.323], [3.475, 1.097, 4.306], [2.31, 9.784, 8.734], [8.232, 9.702, 4.494], [0.317, 8.9, 5.814], [9.228, 8.446, 0.139], [10.153, 9.246, 8.187], [3.866, 7.273, 9.912], [9.933, 10.488, 1.905], [2.246, 4.34, 7.826], [6.122, 5.862, 8.938], [4.711, 9.983, 10.618], [0.892, 1.557, 4.261], [6.866, 5.702, 1.744], [6.195, 1.404, 10.163], [1.166, 7.63, 10.114], [0.39, 6.169, 7.97], [7.184, 10.131, 0.821], [10.262, 6.442, 1.488], [5.434, 3.274, 8.477], [6.696, 7.702, 10.533], [5.35, 8.717, 4.469], [8.901, 1.723, 4.103], [4.948, 0.503, 6.409], [0.855, 4.66, 10.125], [5.931, 3.786, 0.268], [4.822, 5.252, 6.858], [10.361, 8.017, 3.615], [6.355, 0.853, 3.961], [9.019, 0.719, 9.65], [8.802, 3.953, 5.234], [7.534, 6.78, 4.775], [1.955, 7.36, 2.012], [0.941, 2.085, 9.779]], "Si": [[5.241, 2.687, 9.962], [4.438, 4.741, 5.378], [10.03, 4.376, 9.78], [3.46, 0.558, 5.85], [6.174, 10.555, 10.313], [5.937, 4.656, 7.869], [0.983, 8.451, 4.403], [0.115, 5.227, 2.325], [7.718, 8.541, 0.749]], "Zr": [[3.923, 7.888, 5.853], [2.214, 3.112, 0.405], [2.941, 9.069, 10.414], [1.367, 5.64, 6.11], [1.851, 0.707, 2.753], [10.122, 7.457, 9.181], [2.325, 5.985, 9.175], [0.298, 8.408, 1.622], [6.273, 7.056, 3.253], [1.117, 2.674, 7.812], [7.306, 2.639, 5.176], [5.208, 5.931, 0.271], [8.741, 0.096, 7.863], [10.448, 3.112, 4.266], [9.178, 5.029, 6.981], [1.124, 10.144, 7.244], [6.752, 7.896, 8.364], [6.409, 10.153, 5.538], [7.74, 3.831, 1.538], [8.203, 0.215, 2.889], [9.967, 1.385, 0.466], [4.76, 2.422, 3.178], [2.879, 5.842, 2.97], [8.943, 7.957, 5.46]]}}, "run_times": ["melt and quench on the learned potential PET-MAD-S 1.6, 6 runs (99 to 102 atoms): 7,022 to 9,393 s each on 4 vCPUs (AMD EPYC).", "r²SCAN+rVV10 relaxation in VASP, 6 runs (99 to 102 atoms): 268 to 1,523 s each on 16 vCPUs (AMD EPYC, Intel Xeon).", "r²SCAN response to a field in VASP, 4 runs (99 to 102 atoms): 900 to 1,843 s each on 16 vCPUs (AMD EPYC, Intel Xeon).", "r²SCAN+rVV10 force constants in VASP, 4 runs (99 to 102 atoms): 480 to 949 s each on 16 vCPUs (AMD EPYC, Intel Xeon).", "r²SCAN+rVV10 elastic constants in VASP, 5 runs (99 to 102 atoms): 573 to 1,002 s each on 16 vCPUs (AMD EPYC, Intel Xeon).", "HSE06 levels in VASP, 4 runs (99 to 102 atoms): 147 to 242 s each on 16 vCPUs (Intel Xeon).", "r²SCAN optical spectrum in VASP, 4 runs (99 to 102 atoms): 529 to 1,026 s each on 16 vCPUs (AMD EPYC, Intel Xeon).", "r²SCAN+rVV10 elastic constants in VASP, with no result: 1,615 s on 16 vCPUs (AMD EPYC).", "r²SCAN response to a field in VASP (again, by damped steps, as the Born charges had missed their sum rule) (99 atoms): 1,563 s on 16 vCPUs (Intel Xeon)."]}